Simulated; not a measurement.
{"formula": "Li(H2SeO3)(HSeO3)", "space_group": "Pc", "property": "Seebeck coefficient against doping and temperature", "of": {"carriers": "electrons"}, "method": {"name": "Boltzmann equation at a constant relaxation time, on HSE06's bands with spin–orbit coupling, as our own script fitted them to its levels and r²SCAN's", "program": "The DFT code and BoltzTraP2 26.3.1", "known_error": "In our only tests with gaps over 1 eV in r²SCAN, on three oxides and TiCoSb, whose gaps reach 2.2 eV, it fell short of all 14 measured coefficients, typically by a third."}, "notes": ["BoltzTraP2 interpolated the bands from 123 k-points that symmetry leaves distinct, and misses further points near the edges by about 1 meV.", "Each mass is that of one parabolic band with as many electrons and the same conductivity or Seebeck coefficient.", "The values without an axis are for grains of all orientations side by side. In so low a symmetry the axes are the conductivity's principal ones, which are found anew at each doping and temperature.", "While one sign of carrier conducts, the coefficient depends on how the relaxation time changes with energy, and not on its length. The second set of values has scattering in proportion to the density of states, which in doped crystals missed measurements by more, nearly always falling short, and sometimes had the wrong sign.", "The highest power factor is sought among the dopings of 10¹⁷ to 10²¹ per cm³ that give the coefficient the carriers' own sign, and leave the Fermi level within 0.5 eV of the gap.", "Doping only moves the Fermi level in the static crystal's bands, which is crude at 10²¹ per cm³. Phonon drag and polarons are left out, and whether the crystal can be so doped or so heated isn't calculated.", "The remaining notes are on the crystal's structure and ground state.", "The gap in r²SCAN is typically 20 to 30% too narrow, by our tests."], "values": {"net_doping_per_cm3": [1e+18, 1e+19, 1e+20, 1e+21], "seebeck_coefficient_microvolt_per_K": {"300 K": [-617, -420, -228, -78], "600 K": [-708, -510, -314, -133], "900 K": [-753, -555, -358, -166]}, "seebeck_coefficient_with_scattering_by_density_of_states_microvolt_per_K": {"300 K": [-562, -364, -177, -55], "600 K": [-654, -456, -262, -89], "900 K": [-702, -504, -307, -118]}, "seebeck_coefficient_by_axis_microvolt_per_K": {"best conducting": {"300 K": [-622, -424, -234, -84], "600 K": [-715, -517, -321, -137], "900 K": [-757, -559, -361, -168]}, "second": {"300 K": [-629, -431, -239, -79], "600 K": [-713, -515, -318, -132], "900 K": [-753, -555, -357, -163]}, "third": {"300 K": [-593, -395, -201, -53], "600 K": [-679, -480, -285, -120], "900 K": [-740, -542, -345, -167]}}, "conductivity_over_relaxation_time_1e18_per_ohm_m_s": {"300 K": [0.011, 0.11, 1.1, 9.5], "600 K": [0.0097, 0.097, 0.96, 8.9], "900 K": [0.0085, 0.085, 0.84, 7.7]}, "conductivity_over_relaxation_time_by_axis_1e18_per_ohm_m_s": {"best conducting": {"300 K": [0.016, 0.16, 1.6, 16], "600 K": [0.015, 0.15, 1.5, 15], "900 K": [0.014, 0.14, 1.4, 13]}, "second": {"300 K": [0.0089, 0.089, 0.9, 8.8], "600 K": [0.0087, 0.087, 0.86, 8.1], "900 K": [0.0076, 0.076, 0.76, 6.9]}, "third": {"300 K": [0.0073, 0.073, 0.69, 4.0], "600 K": [0.0052, 0.052, 0.5, 3.8], "900 K": [0.0041, 0.041, 0.4, 3.4]}}, "fermi_level_above_the_conduction_band_bottom_eV": {"300 K": [-0.12, -0.06, 0.0, 0.12], "600 K": [-0.3, -0.18, -0.06, 0.1], "900 K": [-0.5, -0.33, -0.14, 0.07]}, "conductivity_mass_in_electron_masses": {"300 K": [2.6, 2.6, 2.7, 3.0], "600 K": [2.9, 2.9, 2.9, 3.2], "900 K": [3.3, 3.3, 3.3, 3.7]}, "seebeck_mass_in_electron_masses": {"300 K": [2.6, 2.6, 2.6, 2.7], "600 K": [2.6, 2.6, 2.6, 2.6], "900 K": [2.5, 2.5, 2.5, 2.4]}, "highest_power_factor_over_relaxation_time_1e10_W_per_m_K2_s": {"300 K": 6.8, "600 K": 16, "900 K": 21}, "doping_at_that_power_factor_per_cm3": {"300 K": 4e+20, "600 K": 7e+20, "900 K": 9e+20}, "seebeck_coefficient_at_that_power_factor_microvolt_per_K": {"300 K": -135, "600 K": -158, "900 K": -176}, "gap_of_these_bands_eV": 5.85}, "structure": {"cell": {"a": 5.46, "b": 7.935, "c": 7.137, "beta": 122.91}, "sites": [["Li", "2a", 0, 0.2395, 0], ["H", "2a", 0.0072, 0.392, 0.6063], ["H", "2a", 0.4996, 0.2269, 0.5605], ["H", "2a", 0.9039, 0.1485, 0.3317], ["Se", "2a", 0.33, 0.1008, 0.7752], ["Se", "2a", 0.6149, 0.3935, 0.2282], ["O", "2a", 0.0764, 0.0247, 0.5226], ["O", "2a", 0.171, 0.2724, 0.8038], ["O", "2a", 0.4164, 0.2904, 0.3009], ["O", "2a", 0.5792, 0.2045, 0.7204], ["O", "2a", 0.8094, 0.2291, 0.1973], ["O", "2a", 0.9015, 0.4801, 0.4811]], "relaxed_in": "r²SCAN", "starting_structure": "a measured one, of the deuterated compound, from the Crystallography Open Database"}, "ground_state": {"method": "r²SCAN", "program": "dft", "energy_above_hull_meV_per_atom": 0, "magnetic_order": "none"}, "notes_on_the_results": {"notes": ["The bands are r²SCAN's, corrected by a fit to HSE06's own levels at 39 k-points. Near the edges the fit misses a point that is left out of it by about 2 meV, on average.", "The bands have a gap of 5.85 eV, against a gap of 4.79 eV in r²SCAN with spin–orbit coupling.", "Within 0.3 eV of their bottom, the conduction bands have minima at the zone-boundary point k = (0.5, 0.5, 0) (one valley), at a point near k = (0.5, 0.19, 0) (2 valleys, in one spin–orbit branch, 0.17 eV higher) and at the zone-boundary point k = (0.5, 0, 0) (one valley, in one spin–orbit branch, 0.24 eV higher). Here k is in the reciprocal axes of the conventional cell. Valleys with a barrier of under 15 meV between them count as one. Where the coupling parts the spins, a valley that is named for a point may lie beside it."]}, "run_times": {"this_property": ["r²SCAN+SOC single point with band energies, 4 runs (24 atoms, 40 k-points): from 20 s (bands at 9 k-points) to 46 s (bands at 52 k-points) on 16 vCPUs (AMD EPYC), summing to 2.3 min.", "Gaussian-process model of a hybrid's correction to the bands, 3 runs: 1 to 2 s each on 4 vCPUs (AMD EPYC), summing to 5 s.", "HSE06+SOC single point with band energies, 3 runs (24 atoms, 20 k-points, light settings): from 3.1 min (bands at 9 k-points) to 4.1 min (bands at 12 k-points) on 16 vCPUs (AMD EPYC), summing to 11 min.", "BoltzTraP2, band interpolation and Boltzmann transport (24 atoms, 24 bands, 123 irreducible k-points): 6 s on 4 vCPUs (AMD EPYC).", "BoltzTraP2, band interpolation and search for valleys (24 atoms, 24 bands, 123 irreducible k-points): 2 s on 4 vCPUs (AMD EPYC).", "Together these used 3.5 vCPU-hours."]}}